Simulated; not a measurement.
{"property": "hyperfine couplings of a paramagnetic defect, as ESR and ENDOR would see them", "host": "crystalline InGaZnO₄, with Ga and Zn ordered in rows", "formula": "InGaZnO4", "defect": "a vacancy of In next to an interstitial H", "symbol": "v_In–H_i", "charge": -1, "spin_S": "1/2", "lies_on": "site 2 of In's 2 kinds (6 O at a mean 2.19 Å in the crystal)", "method": "Every coupling is calculated by DFT, and not measured, in the plane-wave PAW program VASP 6.6.1 (a patched build), with the tensors as in Szász, Hornos, Marsman and Gali (Phys. Rev. B 88, 075202). Each is under its method's name: the screened hybrid HSE06; DD-PBE0, an unscreened hybrid with a share of 1/ε∞ = 0.247 of exact exchange (with ε∞ from r²SCAN in our DFT code); the meta-GGA r²SCAN; or the GGA PBEsol. With less exact exchange a trapped carrier tends to spread further. The cell has 168 sites, on r²SCAN's lattice from our DFT code, with the Γ point alone, a cutoff of 405 eV and the PAW files Ga_d_GW, H, In_d, O and Zn_GW. The starting structure and the spin came from an earlier search over sites, shapes and spins, in r²SCAN and HSE06 in our DFT code. HSE06 relaxed it at that spin, aiming at forces under 0.05 eV/Å. Each method was then made self-consistent at that one structure and spin, from HSE06's orbitals. The contact term includes VASP's perturbative term for the core's polarisation at O, which VASP finds with a GGA's potential in every method. It leaves out the frozen core's polarisation at Ga, In and Zn. The calculation is scalar-relativistic, with no spin–orbit coupling, and so has no g shift and no orbital term. It has no vibrations either. Nuclear spins, moments and abundances are from EasySpin's table, after Stone (IAEA INDC(NDS)-0658 and 0650). For Zn the quadrupole moment is from Stone's later table (INDC(NDS)-0833).", "lab_check": "For nuclei other than transition-metal guests' own, the method passed its check against 73 measured couplings of 45 centres: HSE06's median error in a coupling's size was 7%, with 65 within 30%. DD-PBE0's was 7%, r²SCAN's 10% and PBEsol's 19%. HSE06's median error in 16 measured quadrupole couplings' sizes was 8%, and 58 of 71 centres had the point group of their source's model. Signs weren't checked, and many of the measured values were read from abstracts or from others' tables. Another 8 measured centres have no finished calculation.", "known_error": "In tests in HSE06 on a few centres, the largest coupling of the atom with the most spin changed by up to 7% in a cell twice as large (5 centres, in SiC, AlN, Si₃N₄ and HfO₂), by up to 3% with a higher cutoff and finer grids (9 centres), and by under 1% when relaxed further (10). In the first two of those tests, weaker couplings changed by up to 11% and 6%. All of those were at the Γ point. For five more centres in smaller cells of InGaZnO₄, In₂O₃ and ZnO, three of them at a mean-value point, the higher cutoff and finer grids changed none by over 4%. In narrower gaps the spin reaches further, and the errors are larger: for Se⁺ in Si, in PBEsol, 512 sites on a mesh changed the nearest Si's coupling by about 20%, and a weaker one by over a factor of two. Each PAW file was tested on a few small radicals or free ions, against all-electron X2C in PySCF in the same functional, with the coupling's operator by our own code. Each isotope below has VASP's error in a for the worst test with s-like spin, and for the worst with pure p or d spin, whose a comes from polarisation alone, where there was such a test. Those errors are percentages of the all-electron HSE06 value, and a positive one lies on the side away from zero. With p or d spin, much of r²SCAN's and PBEsol's difference from HSE06 in a is this error in the core's treatment, so b and the atoms' spins compare the functionals more fairly. The field gradients weren't tested in that way. Quadrupole couplings of B, Zn, Ga, Ge and In may be somewhat off. Searching 61 defects again, with three times the random moves, found a lower state at 7 of their 183 stable charges (4%).", "definitions": "Couplings are for H = S·A·I, with the state's whole spin S, and include the sign of the isotope's magnetic moment. The isotropic part a is the contact term. The axial part b is half of the dipolar principal value of largest size, so an axial tensor has a + 2b along its axis and a − b across it. At g = 2, 28.0 MHz splits a line by 1 mT. Vzz is the electric field gradient's principal value of largest size, and η is |Vxx − Vyy|/|Vzz|. In the methods other than HSE06, b and Vzz are from the principal values whose axes lie nearest to HSE06's. An atom's spin is the net spin, in electrons, of all the space that is nearer to it than to any other atom, so a vacancy's is shared among its neighbours. The parts by angular momentum are those within its PAW sphere, which misses much of a diffuse orbital and can take in some of a neighbour's. Places are in Å from the defect's middle. They and the axes are in the Cartesian frame of the primitive cell below. A small v is a vacancy.", "structure_in_HSE06": {"in_words": "One H lies between the sites, with 1 O at 0.97 Å. A 6-fold site of In is empty, 1.22 Å from the H.", "atoms_as_element_x_y_z_spin": ["H -0.41 -0.23 -0.38 0.00", "O -1.21 -0.70 -0.67 0.00", "O 0.43 2.29 -0.79 0.01", "O 2.21 1.27 1.53 0.92", "O 2.21 -0.78 -0.80 0.01", "O 0.39 -1.87 1.57 0.00", "O -1.43 1.27 1.58 0.00", "Zn -1.23 -0.72 -2.71 0.00", "In -2.89 0.26 0.44 0.00", "In -1.22 -2.63 0.44 0.00", "O 0.48 0.27 -2.90 0.00"]}, "spin_on_all_atoms_by_element": {"HSE06": {"Ga": 0.0, "H": 0.0, "In": -0.01, "O": 1.01, "Zn": 0.01}, "DD-PBE0": {"Ga": 0.0, "H": 0.0, "In": -0.01, "O": 1.0, "Zn": 0.01}, "r²SCAN": {"Ga": 0.0, "H": 0.0, "In": -0.01, "O": 0.99, "Zn": 0.03}, "PBEsol": {"Ga": 0.0, "H": 0.0, "In": -0.01, "O": 0.94, "Zn": 0.07}}, "isotopes": {"¹H": {"I": "1/2", "γ/2π_MHz/T": 42.577, "natural_abundance_percent": 99.9885, "tests_on_radicals": {"with s-like spin": {"all_electron_a_in_HSE06_MHz": 1440, "VASP's_error_percent": {"HSE06": 0, "r²SCAN": 1, "PBEsol": 0}}}}, "¹⁷O": {"I": "5/2", "γ/2π_MHz/T": -5.774, "Q_barn": -0.0256, "natural_abundance_percent": 0.038, "tests_on_radicals": {"with s-like spin": {"all_electron_a_in_HSE06_MHz": -275, "VASP's_error_percent": {"HSE06": 3, "r²SCAN": 15, "PBEsol": 6}}, "with pure p spin": {"all_electron_a_in_HSE06_MHz": -58.8, "VASP's_error_percent": {"HSE06": 5, "r²SCAN": 69, "PBEsol": 19}}, "VASP's_error_in_b_in_HSE06_percent": 2}}, "¹¹⁵In": {"I": "9/2", "γ/2π_MHz/T": 9.386, "Q_barn": 0.77, "natural_abundance_percent": 95.71, "tests_on_radicals": {"with s-like spin": {"all_electron_a_in_HSE06_MHz": 3007, "VASP's_error_percent": {"HSE06": -3, "r²SCAN": 0, "PBEsol": 1}}, "with pure p spin": {"all_electron_a_in_HSE06_MHz": -489, "VASP's_error_percent": {"HSE06": -3, "r²SCAN": 2, "PBEsol": -2}}, "VASP's_error_in_b_in_HSE06_percent": 0}}, "⁶⁷Zn": {"I": "5/2", "γ/2π_MHz/T": 2.669, "Q_barn": 0.122, "natural_abundance_percent": 4.1, "tests_on_radicals": {"with s-like spin": {"all_electron_a_in_HSE06_MHz": 577, "VASP's_error_percent": {"HSE06": -2, "r²SCAN": -1, "PBEsol": 0}}, "VASP's_error_in_b_in_HSE06_percent": 3}}, "⁶⁹Ga": {"I": "3/2", "γ/2π_MHz/T": 10.248, "Q_barn": 0.171, "natural_abundance_percent": 60.108, "tests_on_radicals": {"with s-like spin": {"all_electron_a_in_HSE06_MHz": 1783, "VASP's_error_percent": {"HSE06": -1, "r²SCAN": -3, "PBEsol": 0}}, "with pure p spin": {"all_electron_a_in_HSE06_MHz": -310, "VASP's_error_percent": {"HSE06": 22, "r²SCAN": 31, "PBEsol": 5}}, "VASP's_error_in_b_in_HSE06_percent": -2}}}, "about_the_shells": "No symmetry was imposed on the runs. The approximate point group has those of the crystal's operations that keep the nearby atoms within 0.07 Å (0.2 Å in a flexible network, if its bonds match), and the main spins and their couplings within 15%, in HSE06 or on a mesh if one was run. Spins and tensors are averaged over it, since the supercell and its k-point often have less symmetry than the defect. Where they split like nuclei by more than that, the group found is too low. A shell is the nuclei of one element that lie about as far from the defect's middle and whose principal values match within about 5% of the largest, by symmetry or by chance. Its values are their mean, and its place, neighbours and axis are those of one of them. Only the defect's own atoms, those with the most spin and the most strongly coupled are given, and none that lies nearly as close to the defect's image in the next cell. The values are for one frozen structure, whose spin can be gathered on fewer atoms than ESR finds. A real centre that hops or tunnels between like distortions shows their average, and one on another of the host's sites may differ.", "approximate_point_group": "Cs", "shells": [{"nucleus": "¹H", "count": 1, "role": "the defect's own", "place_Å": "-0.41 -0.23 -0.38", "from_the_nearest_atom_with_the_most_spin_Å": 3.57, "neighbours": "1 O at 0.97 Å", "spin_on_each_atom": {"HSE06": 0.0, "DD-PBE0": 0.0, "r²SCAN": -0.001, "PBEsol": -0.001}, "isotropic_a_MHz": {"HSE06": 0.01, "DD-PBE0": 0.01, "r²SCAN": 0.05, "PBEsol": -0.02}, "axial_b_MHz": {"HSE06": 1.74, "DD-PBE0": 1.74, "r²SCAN": 1.47, "PBEsol": 1.1}, "principal_values_in_HSE06_MHz": [3.49, -1.75, -1.7], "axis_of_b_in_HSE06": "0.73 0.42 0.54"}, {"nucleus": "¹⁷O", "count": 1, "role": "the one with the most spin in HSE06", "place_Å": "2.21 1.27 1.53", "neighbours": "1 Zn at 2.02 Å and 2 In at 2.22 to 2.23 Å", "spin_on_each_atom": {"HSE06": 0.922, "DD-PBE0": 0.923, "r²SCAN": 0.79, "PBEsol": 0.566}, "spin_in_its_sphere_in_HSE06": {"s": 0.013, "p": 0.721}, "isotropic_a_MHz": {"HSE06": -50.1, "DD-PBE0": -50.1, "r²SCAN": -92.6, "PBEsol": -20.3}, "core's_part_of_a_in_HSE06_MHz": 114, "axial_b_MHz": {"HSE06": -132, "DD-PBE0": -133, "r²SCAN": -116, "PBEsol": -81.0}, "principal_values_in_HSE06_MHz": [-315, 82.8, 81.9], "axis_of_b_in_HSE06": "0.80 0.46 0.38", "quadrupole_coupling_eQVzz/h_MHz": {"HSE06": -14.6, "DD-PBE0": -14.6, "r²SCAN": -12.2, "PBEsol": -8.07}, "η_in_HSE06": 0.02}, {"nucleus": "¹¹⁵In", "count": 2, "place_Å": "3.72 0.20 0.29", "from_the_nearest_atom_with_the_most_spin_Å": 2.23, "neighbours": "6 O at 2.10 to 2.27 Å", "spin_on_each_atom": {"HSE06": -0.005, "DD-PBE0": -0.005, "r²SCAN": -0.006, "PBEsol": -0.004}, "spin_in_its_sphere_in_HSE06": {"s": -0.003, "p": -0.005}, "isotropic_a_MHz": {"HSE06": -77.4, "DD-PBE0": -75.9, "r²SCAN": -79.2, "PBEsol": -84.1}, "axial_b_MHz": {"HSE06": -2.14, "DD-PBE0": -2.12, "r²SCAN": -2.38, "PBEsol": -1.57}, "principal_values_in_HSE06_MHz": [-81.7, -75.8, -74.7], "axis_of_b_in_HSE06": "0.66 -0.42 -0.63", "quadrupole_coupling_eQVzz/h_MHz": {"HSE06": 158, "DD-PBE0": 158, "r²SCAN": 143, "PBEsol": 138}, "η_in_HSE06": 0.5}, {"nucleus": "⁶⁷Zn", "count": 1, "place_Å": "2.03 1.17 3.54", "from_the_nearest_atom_with_the_most_spin_Å": 2.02, "neighbours": "5 O at 1.97 to 2.20 Å", "spin_on_each_atom": {"HSE06": 0.007, "DD-PBE0": 0.007, "r²SCAN": 0.025, "PBEsol": 0.046}, "spin_in_its_sphere_in_HSE06": {"s": -0.004, "p": -0.004, "d": 0.015}, "isotropic_a_MHz": {"HSE06": -17.5, "DD-PBE0": -17.4, "r²SCAN": -27.0, "PBEsol": -24.6}, "axial_b_MHz": {"HSE06": 1.98, "DD-PBE0": 1.99, "r²SCAN": 4.22, "PBEsol": 6.52}, "principal_values_in_HSE06_MHz": [-19.8, -19.3, -13.6], "axis_of_b_in_HSE06": "-0.47 -0.27 0.84", "quadrupole_coupling_eQVzz/h_MHz": {"HSE06": -6.34, "DD-PBE0": -6.35, "r²SCAN": -9.09, "PBEsol": -10.5}, "η_in_HSE06": 0.52}, {"nucleus": "¹¹⁵In", "count": 2, "place_Å": "-1.20 3.01 0.39", "from_the_nearest_atom_with_the_most_spin_Å": 3.99, "neighbours": "6 O at 2.12 to 2.27 Å", "spin_on_each_atom": {"HSE06": 0.0, "DD-PBE0": 0.0, "r²SCAN": 0.0, "PBEsol": 0.0}, "isotropic_a_MHz": {"HSE06": -3.3, "DD-PBE0": -3.22, "r²SCAN": -8.85, "PBEsol": -12.9}, "axial_b_MHz": {"HSE06": 0.25, "DD-PBE0": 0.25, "r²SCAN": 0.22, "PBEsol": 0.16}, "principal_values_in_HSE06_MHz": [-3.59, -3.5, -2.8], "axis_of_b_in_HSE06": "0.85 -0.40 0.35", "quadrupole_coupling_eQVzz/h_MHz": {"HSE06": -129, "DD-PBE0": -129, "r²SCAN": -123, "PBEsol": -127}, "η_in_HSE06": 0.56}, {"nucleus": "⁶⁹Ga", "count": 2, "place_Å": "3.72 4.04 3.45", "from_the_nearest_atom_with_the_most_spin_Å": 3.7, "neighbours": "5 O at 1.87 to 2.17 Å", "spin_on_each_atom": {"HSE06": -0.001, "DD-PBE0": -0.001, "r²SCAN": -0.001, "PBEsol": -0.001}, "isotropic_a_MHz": {"HSE06": -2.97, "DD-PBE0": -2.92, "r²SCAN": -6.93, "PBEsol": -8.53}, "axial_b_MHz": {"HSE06": 0.37, "DD-PBE0": 0.37, "r²SCAN": 0.31, "PBEsol": 0.23}, "principal_values_in_HSE06_MHz": [-3.4, -3.29, -2.23], "axis_of_b_in_HSE06": "0.35 0.76 0.54", "quadrupole_coupling_eQVzz/h_MHz": {"HSE06": 10.3, "DD-PBE0": 10.3, "r²SCAN": 9.42, "PBEsol": 8.31}, "η_in_HSE06": 0.18}, {"nucleus": "⁶⁹Ga", "count": 2, "place_Å": "3.77 0.26 5.95", "from_the_nearest_atom_with_the_most_spin_Å": 4.8, "neighbours": "5 O at 1.87 to 2.17 Å", "spin_on_each_atom": {"HSE06": 0.0, "DD-PBE0": 0.0, "r²SCAN": 0.0, "PBEsol": -0.001}, "isotropic_a_MHz": {"HSE06": -3.09, "DD-PBE0": -3.02, "r²SCAN": -7.92, "PBEsol": -10.3}, "axial_b_MHz": {"HSE06": 0.21, "DD-PBE0": 0.21, "r²SCAN": 0.31, "PBEsol": 0.43}, "principal_values_in_HSE06_MHz": [-3.33, -3.27, -2.67], "axis_of_b_in_HSE06": "0.31 -0.20 0.93", "quadrupole_coupling_eQVzz/h_MHz": {"HSE06": 8.68, "DD-PBE0": 8.69, "r²SCAN": 8.29, "PBEsol": 7.52}, "η_in_HSE06": 0.71}, {"nucleus": "⁶⁹Ga", "count": 2, "place_Å": "2.09 -0.71 -2.66", "from_the_nearest_atom_with_the_most_spin_Å": 4.63, "neighbours": "5 O at 1.87 to 2.20 Å", "spin_on_each_atom": {"HSE06": 0.0, "DD-PBE0": 0.0, "r²SCAN": 0.0, "PBEsol": 0.0}, "isotropic_a_MHz": {"HSE06": -2.93, "DD-PBE0": -2.84, "r²SCAN": -7.63, "PBEsol": -9.19}, "axial_b_MHz": {"HSE06": 0.28, "DD-PBE0": 0.28, "r²SCAN": 0.42, "PBEsol": 0.45}, "principal_values_in_HSE06_MHz": [-3.26, -3.16, -2.38], "axis_of_b_in_HSE06": "0.04 0.23 0.97", "quadrupole_coupling_eQVzz/h_MHz": {"HSE06": -8.0, "DD-PBE0": -8.01, "r²SCAN": -7.85, "PBEsol": -8.82}, "η_in_HSE06": 0.47}], "agreement_between_methods": {"about": "Each is against HSE06. The overlap is 1 − Σ|s − s′|/Σ(|s| + |s′|) over all atoms, and is 1 where their spins are the same. The counts and the mean are over the shells above that have a principal value of 5 MHz or more in HSE06, and the mean is of the changes' sizes, in the principal value whose axis lies nearest to that of HSE06's largest. DD-PBE0 has nearly HSE06's share of exact exchange in this host, so their agreement is little test.", "DD-PBE0": {"overlap_of_the_atoms'_spins": 1.0, "shells_with_the_same_sign_of_a": "3 of 3", "same_strongest_shell": true, "mean_change_in_the_largest_principal_value_percent": 1}, "r²SCAN": {"overlap_of_the_atoms'_spins": 0.86, "shells_with_the_same_sign_of_a": "3 of 3", "same_strongest_shell": true, "mean_change_in_the_largest_principal_value_percent": 24}, "PBEsol": {"overlap_of_the_atoms'_spins": 0.64, "shells_with_the_same_sign_of_a": "3 of 3", "same_strongest_shell": true, "mean_change_in_the_largest_principal_value_percent": 39}}, "host_crystal": {"space_group": "P2/m", "primitive_cell_Å": ["6.6346 0.0248 0.0275", "-1.6479 2.8543 0.0000", "1.6985 0.9806 8.6074"], "supercell_matrix": [[-2, -3, 1], [0, 3, -1], [-1, -3, -1]], "nearest_image_Å": 13.2}, "run_times": ["a rough start in PBEsol or PBEsol+U, an HSE06 relaxation, and the couplings in HSE06 and then in the three other methods, in VASP (168 atoms): 7,160 s on 32 vCPUs (Intel Xeon)."]}